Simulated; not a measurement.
{"formula": "Mg3AuBi", "space_group": "P2_1/m", "property": "electric field gradients and quadrupole couplings", "method": {"name": "r²SCAN", "program": "dft", "known_error": "These runs use's own PAW data, which differ from the ground state's."}, "notes": ["Spin–orbit coupling is left out, which can move the gradients at and beside Au and Bi. In our tests it moved some heavy elements' by next to nothing, and Bi's in Bi₂Se₃ by over half."], "caution": "Some of these results are doubtful; see the notes after them.", "structure": {"cell": {"a": 7.361, "b": 4.397, "c": 7.717, "beta": 110.82}, "sites": [["Mg", "2e", 0.021, 0.25, 0.2197], ["Mg", "2e", 0.3301, 0.25, 0.9539], ["Mg", "2e", 0.6815, 0.25, 0.3877], ["Au", "2e", 0.0807, 0.25, 0.6176], ["Bi", "2e", 0.667, 0.25, 0.7865]], "relaxed_in": "r²SCAN", "starting_structure": "a calculated one from the Alexandria database"}, "values": {"sites": {"Mg1": {"Vzz_1e21_V_per_m2": 1.46, "asymmetry": 0.56, "isotope": "25Mg", "quadrupole_coupling_size_MHz": 7.05, "highest_NQR_line_MHz": 2.0}, "Mg2": {"Vzz_1e21_V_per_m2": -1.67, "asymmetry": 0.36, "isotope": "25Mg", "quadrupole_coupling_size_MHz": 8.04, "highest_NQR_line_MHz": 2.36}, "Mg3": {"Vzz_1e21_V_per_m2": 0.69, "asymmetry": 0.19, "isotope": "25Mg", "quadrupole_coupling_size_MHz": 3.3, "highest_NQR_line_MHz": 0.982}, "Au": {"Vzz_1e21_V_per_m2": 25.1, "asymmetry": 0.07, "isotope": "197Au", "quadrupole_coupling_size_MHz": 331, "highest_NQR_line_MHz": 166}, "Bi": {"Vzz_1e21_V_per_m2": 31.8, "asymmetry": 0.41, "Vzz_axis": "along a", "isotope": "209Bi", "quadrupole_coupling_size_MHz": 324, "highest_NQR_line_MHz": 53.3}}}, "ground_state": {"method": "r²SCAN", "program": "dft", "energy_above_hull_meV_per_atom": 94, "magnetic_order": "none"}, "notes_on_the_results": {"notes": ["The gradients are for atoms at rest. Vzz is the tensor's principal value of largest size. A coupling is the size of eQVzz/h, for the isotope's tabulated quadrupole moment Q (Stone, IAEA, INDC(NDS)-0833, 2021, and for Bi arXiv:2503.19488). A site's number counts its element's sites in the structure's order.", "By Löwdin's projections in the DFT code, Bi's p orbital along the axis of Vzz holds 1.49 electrons, and the two across it 1.61 each on average. These counts move charge from anions to cations, so they compare only between sites with like neighbours, and to about 0.03 electron. In our tests an imbalance of under 0.2 electron followed the gradient poorly.", "The gradient at Au is less sure than the known error says. Those of linear gold(I) were 11 to 38% too small, and those of square-planar gold(III) up to 1.9 mm/s off, most of all where the measured one is near zero.", "At Mg1, Mg2, Mg3 and Au, a coarser mesh of k-points may change the gradient by up to a quarter, or by 0.04 × 10²¹ V/m² where it is small."]}, "run_times": {"this_property": ["r²SCAN single point with electric field gradients (10 atoms, 1,760 k-points): 31 s on 16 vCPUs (Intel Xeon).", "r²SCAN single point with electric field gradients on a coarser k-mesh as a check (10 atoms, 840 k-points): 79 s on 4 vCPUs (Intel Xeon).", "r²SCAN single point (10 atoms, 384 k-points): 17 s on 16 vCPUs (AMD EPYC).", "Together these used 18 vCPU-minutes."]}}